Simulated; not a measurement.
{"formula": "Ca2NiCuN", "space_group": "P4/mmm", "property": "relaxed structure and formation energy", "method": {"name": "r²SCAN", "program": "dft", "known_error": "On magnetic metals in our tests, it missed measured formation enthalpies by 0.08 eV per atom and volumes by 2% on average. Its competing phases and elements may have used any of our builds. Put on one zero, their energies agreed within 0.13 meV per atom in nine of ten, but about one magnetic run in fifty ended in another state."}, "notes": ["A learned potential took the relaxation's first steps, and DFT finished it. No distortion of lower symmetry was looked for, except any that an order of spins or orbitals brings, so the crystal may be unstable against one.", "The hull is built from a list of measured and predicted phases of these elements, in the same method. Most of those were relaxed by a learned potential and then loosely by DFT, which in a few left the potential's cell as it was.", "In our tests the cohesive energies of 22 transition metals missed by 0.4 eV per atom on average, and a compound carries its elements' errors in proportion.", "The states at the Fermi level are averaged over about 0.1 eV.", "Our list of phases has no other structure of this formula, so none was compared."], "caution": "Some of these results are doubtful; see the notes after them.", "values": {"formation_energy_eV_per_atom": -0.443, "energy_above_hull_meV_per_atom": 111, "cohesive_energy_eV_per_atom": 3.94, "band_gap_eV": 0.0, "states_at_fermi_level_per_eV_per_atom": 0.38, "unenhanced_sommerfeld_coefficient_mJ_per_K2_per_mol_of_atoms": 0.88, "density_g_per_cm3": 4.13, "volume_Å3_per_atom": 17.42, "magnetic_order": "antiferromagnetic", "kind_of_order_is_decided_in_this_method": true, "net_moment_μB_per_formula_unit": 0.0, "dimensions_of_bonding": 3, "is_polar": false, "nearest_neighbours_Å": {"Ni–N": 1.79, "Ca–N": 2.47, "Ca–Cu": 3.05}, "neighbours": {"Ca": "2 N at 2.47 Å (180° apart), 4 Ni at 3.05 Å and 4 Cu at 3.05 Å", "Ni": "2 N at 1.79 Å (180° apart) and 8 Ca at 3.05 Å", "Cu": "8 Ca at 3.05 Å", "N": "2 Ni at 1.79 Å (180° apart) and 4 Ca at 2.47 Å [NNi₂Ca₄ octahedron]"}, "shortest_distances_of_other_pairs_Å": {"Ca–Ca": 3.49, "Ni–Cu": 3.49, "Ni–Ni": 3.58, "Cu–Cu": 3.58}, "lowest_mixture_of_other_formulas": [{"formula": "Ca2N", "space_group": "R-3m", "share_of_atoms": 0.383, "formation_energy_eV_per_atom": -0.897, "structure_is_from": "the Materials Project"}, {"formula": "CaNiCu4", "space_group": "P-6m2", "share_of_atoms": 0.3, "formation_energy_eV_per_atom": -0.116, "structure_is_by_analogy": true}, {"formula": "CaNiN", "space_group": "P4_2/mmc", "share_of_atoms": 0.217, "formation_energy_eV_per_atom": -0.76, "structure_is_from": "the Materials Project"}, {"formula": "Ca2Ni7", "space_group": "R-3m", "share_of_atoms": 0.1, "formation_energy_eV_per_atom": -0.105, "structure_is_from": "the Materials Project"}], "energy_above_that_mixture_meV_per_atom": 111}, "structure": {"cell": {"a": 4.935, "c": 3.576}, "sites": [["Ca", "2e", 0, 0.5, 0.5], ["Ni", "1a", 0, 0, 0], ["Cu", "1c", 0.5, 0.5, 0], ["N", "1b", 0, 0, 0.5]], "relaxed_in": "r²SCAN", "before_relaxation": {"source": "a calculated one from the Alexandria database", "space_group": "P4/mmm", "cell": {"a": 4.97, "c": 3.592}, "sites": [["Ca", "2e", 0, 0.5, 0.5], ["Ni", "1a", 0, 0, 0], ["Cu", "1c", 0.5, 0.5, 0], ["N", "1b", 0, 0, 0.5]]}}, "notes_on_the_results": {"notes": ["The formation energy is relative to fcc Ca, ferromagnetic fcc Ni, fcc Cu and N₂ molecules.", "DFT often gives a metal weak moments that the real one lacks, so this one's may not be real."]}, "run_times": {"relaxation_and_ground_state": ["The learned potential PET-OMat, first guess at the structure, which DFT may not use (5 atoms): 8 s on 4 vCPUs (AMD EPYC).", "r²SCAN single point, 15 runs: from 5 s (5 atoms, 175 k-points, spin-polarised) to 34 s (10 atoms, 192 k-points, spin-polarised, light settings) on 4 vCPUs, summing to 4.2 min.", "r²SCAN single point (20 atoms, 5×5×5 k-mesh, spin-polarised, light settings): 13 s on 16 vCPUs (AMD EPYC).", "r²SCAN relaxation, 2 runs (5 atoms, 432 k-points, spin-polarised, 5 steps): 17 to 24 s each on 4 vCPUs.", "r²SCAN relaxation, 3 runs (spin-polarised, 4 steps): from 11 s (5 atoms, 980 k-points) to 20 s (10 atoms, 504 k-points) on 16 vCPUs (AMD EPYC), summing to 45 s.", "r²SCAN single point with band energies (10 atoms, 504 k-points, bands at 138 k-points, spin-polarised): 16 s on 16 vCPUs (AMD EPYC).", "Together these used 40 vCPU-minutes."]}}